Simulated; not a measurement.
{"property": "hyperfine couplings of a paramagnetic defect, as ESR and ENDOR would see them", "host": "bixbyite Y₂O₃", "formula": "Y2O3", "defect": "Ge on a site of Y next to Zr on a site of Y", "symbol": "Ge_Y–Zr_Y", "charge": -1, "spin_S": "1/2", "lies_on": "site 1 of Y's 2 kinds (6 O at a mean 2.28 Å in the crystal) and site 2 of Y's 2 kinds (6 O at a mean 2.28 Å in the crystal)", "method": "Every coupling is calculated by DFT, and not measured, in the plane-wave PAW program VASP 6.6.1 (a patched build), with the tensors as in Szász, Hornos, Marsman and Gali (Phys. Rev. B 88, 075202). Each is under its method's name: the screened hybrid HSE06; DD-PBE0, an unscreened hybrid with a share of 1/ε∞ = 0.267 of exact exchange (with ε∞ from r²SCAN in our DFT code); the meta-GGA r²SCAN; or the GGA PBEsol. With less exact exchange a trapped carrier tends to spread further. The cell has 160 sites, on r²SCAN's lattice from our DFT code, with the Γ point alone, a cutoff of 400 eV and the PAW files Ge_d_GW, O, Y_sv and Zr_sv_GW. The starting structure and the spin came from an earlier search over sites, shapes and spins, in r²SCAN and HSE06 in our DFT code. HSE06 relaxed it at that spin, aiming at forces under 0.05 eV/Å. Each method was then made self-consistent at that one structure and spin, from HSE06's orbitals. The contact term includes VASP's perturbative term for the core's polarisation at O, which VASP finds with a GGA's potential in every method. It leaves out the frozen core's polarisation at Ge, Y and Zr. The calculation is scalar-relativistic, with no spin–orbit coupling, and so has no g shift and no orbital term. It has no vibrations either. Nuclear spins, moments and abundances are from EasySpin's table, after Stone (IAEA INDC(NDS)-0658 and 0650).", "lab_check": "For nuclei other than transition-metal guests' own, the method passed its check against 73 measured couplings of 45 centres: HSE06's median error in a coupling's size was 7%, with 65 within 30%. DD-PBE0's was 7%, r²SCAN's 10% and PBEsol's 19%. HSE06's median error in 16 measured quadrupole couplings' sizes was 8%, and 58 of 71 centres had the point group of their source's model. Signs weren't checked, and many of the measured values were read from abstracts or from others' tables. Another 8 measured centres have no finished calculation.", "known_error": "In tests in HSE06 on a few centres, the largest coupling of the atom with the most spin changed by up to 7% in a cell twice as large (5 centres, in SiC, AlN, Si₃N₄ and HfO₂), by up to 3% with a higher cutoff and finer grids (9 centres), and by under 1% when relaxed further (10). In the first two of those tests, weaker couplings changed by up to 11% and 6%. All of those were at the Γ point. For five more centres in smaller cells of InGaZnO₄, In₂O₃ and ZnO, three of them at a mean-value point, the higher cutoff and finer grids changed none by over 4%. In narrower gaps the spin reaches further, and the errors are larger: for Se⁺ in Si, in PBEsol, 512 sites on a mesh changed the nearest Si's coupling by about 20%, and a weaker one by over a factor of two. Each PAW file was tested on a few small radicals or free ions, against all-electron X2C in PySCF in the same functional, with the coupling's operator by our own code. Each isotope below has VASP's error in a for the worst test with s-like spin, and for the worst with pure p or d spin, whose a comes from polarisation alone, where there was such a test. Those errors are percentages of the all-electron HSE06 value, and a positive one lies on the side away from zero. With p or d spin, much of r²SCAN's and PBEsol's difference from HSE06 in a is this error in the core's treatment, so b and the atoms' spins compare the functionals more fairly. The field gradients weren't tested in that way. Quadrupole couplings of B, Zn, Ga, Ge and In may be somewhat off. Searching 61 defects again, with three times the random moves, found a lower state at 7 of their 183 stable charges (4%).", "definitions": "Couplings are for H = S·A·I, with the state's whole spin S, and include the sign of the isotope's magnetic moment. The isotropic part a is the contact term. The axial part b is half of the dipolar principal value of largest size, so an axial tensor has a + 2b along its axis and a − b across it. At g = 2, 28.0 MHz splits a line by 1 mT. Vzz is the electric field gradient's principal value of largest size, and η is |Vxx − Vyy|/|Vzz|. In the methods other than HSE06, b and Vzz are from the principal values whose axes lie nearest to HSE06's. An atom's spin is the net spin, in electrons, of all the space that is nearer to it than to any other atom, so a vacancy's is shared among its neighbours. The parts by angular momentum are those within its PAW sphere, which misses much of a diffuse orbital and can take in some of a neighbour's. Places are in Å from the defect's middle. They and the axes are in the Cartesian frame of the primitive cell below. A small v is a vacancy.", "notes": ["A small a of Zr is rough, and wasn't used in finding the point group. The couplings were calculated with VASP's fine grid doubled. "], "structure_in_HSE06": {"in_words": "One Ge lies 0.87 Å from a 6-fold site of Y, with 2 O at 1.91 to 1.95 Å. One Zr lies on a 6-fold site of Y, with 6 O at 1.96 to 2.25 Å. Those two atoms are 3.84 Å apart.", "atoms_as_element_x_y_z_spin": ["Ge 1.51 0.24 -1.17 0.54", "Zr -1.51 -0.24 1.17 0.00", "O 2.53 0.75 -2.70 0.05", "O 2.48 -1.26 -0.40 0.05", "O -0.38 1.30 0.68 0.00", "O -0.70 -1.73 0.00 0.03", "O -2.85 0.67 -0.23 0.00", "O -0.16 -1.17 2.62 0.00", "O -2.94 -1.56 2.19 0.00", "O -2.54 1.19 2.56 0.00", "O -0.55 1.48 -2.89 0.02"]}, "spin_on_all_atoms_by_element": {"HSE06": {"Ge": 0.54, "O": 0.29, "Y": 0.17, "Zr": 0.0}, "DD-PBE0": {"Ge": 0.55, "O": 0.29, "Y": 0.17, "Zr": 0.0}, "r²SCAN": {"Ge": 0.53, "O": 0.3, "Y": 0.17, "Zr": 0.0}, "PBEsol": {"Ge": 0.49, "O": 0.31, "Y": 0.2, "Zr": 0.0}}, "isotopes": {"⁷³Ge": {"I": "9/2", "γ/2π_MHz/T": -1.49, "Q_barn": -0.19, "natural_abundance_percent": 7.73, "tests_on_radicals": {"with s-like spin": {"all_electron_a_in_HSE06_MHz": -209, "VASP's_error_percent": {"HSE06": -3, "r²SCAN": -4, "PBEsol": 0}}, "with pure p spin": {"all_electron_a_in_HSE06_MHz": -60.2, "VASP's_error_percent": {"HSE06": -12, "r²SCAN": -18, "PBEsol": 1}}, "VASP's_error_in_b_in_HSE06_percent": -1}}, "⁹¹Zr": {"I": "5/2", "γ/2π_MHz/T": -3.975, "Q_barn": -0.176, "natural_abundance_percent": 11.22, "tests_on_radicals": {"with pure d spin": {"all_electron_a_in_HSE06_MHz": 241, "VASP's_error_percent": {"HSE06": 16, "r²SCAN": 58}}, "with s-like spin": {"all_electron_a_in_HSE06_MHz": -255, "VASP's_error_percent": {"HSE06": -12, "r²SCAN": -9, "PBEsol": -10}}, "VASP's_error_in_b_in_HSE06_percent": 0}}, "¹⁷O": {"I": "5/2", "γ/2π_MHz/T": -5.774, "Q_barn": -0.0256, "natural_abundance_percent": 0.038, "tests_on_radicals": {"with s-like spin": {"all_electron_a_in_HSE06_MHz": -275, "VASP's_error_percent": {"HSE06": 3, "r²SCAN": 15, "PBEsol": 6}}, "with pure p spin": {"all_electron_a_in_HSE06_MHz": -58.8, "VASP's_error_percent": {"HSE06": 5, "r²SCAN": 69, "PBEsol": 19}}, "VASP's_error_in_b_in_HSE06_percent": 2}}, "⁸⁹Y": {"I": "1/2", "γ/2π_MHz/T": -2.095, "natural_abundance_percent": 100.0, "tests_on_radicals": {"with pure d spin": "none", "with s-like spin": {"all_electron_a_in_HSE06_MHz": -782, "VASP's_error_percent": {"HSE06": 3, "r²SCAN": 4, "PBEsol": 3}}, "VASP's_error_in_b_in_HSE06_percent": 8}}}, "about_the_shells": "No symmetry was imposed on the runs. The approximate point group has those of the crystal's operations that keep the nearby atoms within 0.07 Å (0.2 Å in a flexible network, if its bonds match), and the main spins and their couplings within 15%, in HSE06 or on a mesh if one was run. Spins and tensors are averaged over it, since the supercell and its k-point often have less symmetry than the defect. Where they split like nuclei by more than that, the group found is too low. A shell is the nuclei of one element that lie about as far from the defect's middle and whose principal values match within about 5% of the largest, by symmetry or by chance. Its values are their mean, and its place, neighbours and axis are those of one of them. Only the defect's own atoms, those with the most spin and the most strongly coupled are given, and none that lies nearly as close to the defect's image in the next cell. The values are for one frozen structure, whose spin can be gathered on fewer atoms than ESR finds. A real centre that hops or tunnels between like distortions shows their average, and one on another of the host's sites may differ.", "approximate_point_group": "C1", "shells": [{"nucleus": "⁷³Ge", "count": 1, "role": "the defect's own and the one with the most spin in HSE06", "place_Å": "1.51 0.24 -1.17", "neighbours": "2 O at 1.91 to 1.95 Å", "spin_on_each_atom": {"HSE06": 0.544, "DD-PBE0": 0.545, "r²SCAN": 0.534, "PBEsol": 0.495}, "spin_in_its_sphere_in_HSE06": {"s": 0.025, "p": 0.258, "d": 0.002}, "isotropic_a_MHz": {"HSE06": -52.1, "DD-PBE0": -51.9, "r²SCAN": -58.4, "PBEsol": -57.2}, "axial_b_MHz": {"HSE06": -29.1, "DD-PBE0": -29.2, "r²SCAN": -29.6, "PBEsol": -26.3}, "principal_values_in_HSE06_MHz": [-110, -24.4, -21.7], "axis_of_b_in_HSE06": "0.67 0.57 0.47", "quadrupole_coupling_eQVzz/h_MHz": {"HSE06": 46.6, "DD-PBE0": 47.2, "r²SCAN": 47.7, "PBEsol": 36.3}, "η_in_HSE06": 0.85}, {"nucleus": "⁹¹Zr", "count": 1, "role": "the defect's own", "place_Å": "-1.51 -0.24 1.17", "from_the_nearest_atom_with_the_most_spin_Å": 3.84, "neighbours": "6 O at 1.96 to 2.25 Å", "spin_on_each_atom": {"HSE06": -0.001, "DD-PBE0": -0.001, "r²SCAN": -0.001, "PBEsol": -0.001}, "spin_in_its_sphere_in_HSE06": {"d": -0.001}, "isotropic_a_MHz": {"HSE06": 0.45, "DD-PBE0": 0.45, "r²SCAN": 0.44, "PBEsol": 0.35}, "axial_b_MHz": {"HSE06": 0.05, "DD-PBE0": 0.05, "r²SCAN": 0.04, "PBEsol": 0.06}, "principal_values_in_HSE06_MHz": [0.55, 0.44, 0.37], "quadrupole_coupling_eQVzz/h_MHz": {"HSE06": -44.7, "DD-PBE0": -44.8, "r²SCAN": -44.1, "PBEsol": -44.0}, "η_in_HSE06": 1.0}, {"nucleus": "¹⁷O", "count": 1, "place_Å": "2.48 -1.26 -0.40", "from_the_nearest_atom_with_the_most_spin_Å": 1.95, "neighbours": "1 Ge at 1.95 Å and 3 Y at 2.26 to 2.37 Å", "spin_on_each_atom": {"HSE06": 0.051, "DD-PBE0": 0.052, "r²SCAN": 0.055, "PBEsol": 0.052}, "spin_in_its_sphere_in_HSE06": {"s": 0.001, "p": 0.027}, "isotropic_a_MHz": {"HSE06": -5.17, "DD-PBE0": -5.44, "r²SCAN": -12.2, "PBEsol": -1.96}, "core's_part_of_a_in_HSE06_MHz": 4.83, "axial_b_MHz": {"HSE06": -6.79, "DD-PBE0": -6.84, "r²SCAN": -6.83, "PBEsol": -6.56}, "principal_values_in_HSE06_MHz": [-18.7, 1.67, 1.55], "axis_of_b_in_HSE06": "0.69 0.50 0.53", "quadrupole_coupling_eQVzz/h_MHz": {"HSE06": -2.81, "DD-PBE0": -2.8, "r²SCAN": -2.79, "PBEsol": -2.66}, "η_in_HSE06": 0.18}, {"nucleus": "¹⁷O", "count": 1, "place_Å": "-0.70 -1.73 0.00", "from_the_nearest_atom_with_the_most_spin_Å": 3.18, "neighbours": "1 Zr at 2.06 Å and 2 Y at 2.26 to 2.27 Å", "spin_on_each_atom": {"HSE06": 0.026, "DD-PBE0": 0.026, "r²SCAN": 0.026, "PBEsol": 0.026}, "spin_in_its_sphere_in_HSE06": {"s": 0.001, "p": 0.012}, "isotropic_a_MHz": {"HSE06": -11.7, "DD-PBE0": -11.9, "r²SCAN": -13.1, "PBEsol": -10.2}, "core's_part_of_a_in_HSE06_MHz": 1.95, "axial_b_MHz": {"HSE06": -2.61, "DD-PBE0": -2.62, "r²SCAN": -2.85, "PBEsol": -2.54}, "principal_values_in_HSE06_MHz": [-16.9, -9.18, -9.07], "axis_of_b_in_HSE06": "0.55 0.62 -0.56", "quadrupole_coupling_eQVzz/h_MHz": {"HSE06": 0.86, "DD-PBE0": 0.86, "r²SCAN": 0.79, "PBEsol": 0.72}, "η_in_HSE06": 0.96}, {"nucleus": "¹⁷O", "count": 1, "place_Å": "-0.17 -1.76 -3.33", "from_the_nearest_atom_with_the_most_spin_Å": 3.39, "neighbours": "3 Y at 2.14 to 2.21 Å", "spin_on_each_atom": {"HSE06": 0.026, "DD-PBE0": 0.026, "r²SCAN": 0.026, "PBEsol": 0.025}, "spin_in_its_sphere_in_HSE06": {"s": 0.001, "p": 0.009}, "isotropic_a_MHz": {"HSE06": -11.8, "DD-PBE0": -11.9, "r²SCAN": -13.8, "PBEsol": -10.5}, "core's_part_of_a_in_HSE06_MHz": 1.38, "axial_b_MHz": {"HSE06": -2.0, "DD-PBE0": -2.03, "r²SCAN": -2.3, "PBEsol": -1.79}, "principal_values_in_HSE06_MHz": [-15.8, -9.85, -9.8], "axis_of_b_in_HSE06": "0.43 0.60 0.68", "quadrupole_coupling_eQVzz/h_MHz": {"HSE06": 1.24, "DD-PBE0": 1.26, "r²SCAN": 1.39, "PBEsol": 1.31}, "η_in_HSE06": 0.93}, {"nucleus": "¹⁷O", "count": 1, "place_Å": "-0.55 1.48 -2.89", "from_the_nearest_atom_with_the_most_spin_Å": 2.95, "neighbours": "3 Y at 2.18 to 2.24 Å", "spin_on_each_atom": {"HSE06": 0.023, "DD-PBE0": 0.023, "r²SCAN": 0.023, "PBEsol": 0.024}, "spin_in_its_sphere_in_HSE06": {"s": 0.001, "p": 0.012}, "isotropic_a_MHz": {"HSE06": -9.88, "DD-PBE0": -9.98, "r²SCAN": -11.0, "PBEsol": -8.73}, "core's_part_of_a_in_HSE06_MHz": 1.89, "axial_b_MHz": {"HSE06": -2.72, "DD-PBE0": -2.74, "r²SCAN": -2.97, "PBEsol": -2.58}, "principal_values_in_HSE06_MHz": [-15.3, -7.32, -7.0], "axis_of_b_in_HSE06": "-0.39 0.81 -0.45", "quadrupole_coupling_eQVzz/h_MHz": {"HSE06": -0.93, "DD-PBE0": -0.94, "r²SCAN": -0.95, "PBEsol": -0.84}, "η_in_HSE06": 0.23}, {"nucleus": "⁸⁹Y", "count": 1, "place_Å": "1.22 2.73 1.15", "from_the_nearest_atom_with_the_most_spin_Å": 3.42, "neighbours": "6 O at 2.20 to 2.35 Å", "spin_on_each_atom": {"HSE06": 0.055, "DD-PBE0": 0.055, "r²SCAN": 0.054, "PBEsol": 0.059}, "spin_in_its_sphere_in_HSE06": {"s": 0.002, "p": 0.011, "d": 0.027, "f": 0.002}, "isotropic_a_MHz": {"HSE06": -9.31, "DD-PBE0": -9.41, "r²SCAN": -8.34, "PBEsol": -9.87}, "axial_b_MHz": {"HSE06": -1.63, "DD-PBE0": -1.65, "r²SCAN": -1.83, "PBEsol": -1.68}, "principal_values_in_HSE06_MHz": [-12.6, -7.86, -7.49], "axis_of_b_in_HSE06": "-0.34 0.58 0.74"}, {"nucleus": "⁸⁹Y", "count": 1, "place_Å": "3.83 -0.16 1.14", "from_the_nearest_atom_with_the_most_spin_Å": 3.3, "neighbours": "6 O at 2.27 to 2.33 Å", "spin_on_each_atom": {"HSE06": 0.055, "DD-PBE0": 0.054, "r²SCAN": 0.056, "PBEsol": 0.065}, "spin_in_its_sphere_in_HSE06": {"s": 0.001, "p": 0.005, "d": 0.037, "f": 0.003}, "isotropic_a_MHz": {"HSE06": -0.75, "DD-PBE0": -0.75, "r²SCAN": 1.0, "PBEsol": -2.9}, "axial_b_MHz": {"HSE06": -0.8, "DD-PBE0": -0.81, "r²SCAN": -0.76, "PBEsol": -0.82}, "principal_values_in_HSE06_MHz": [-2.35, 0.32, -0.22], "axis_of_b_in_HSE06": "-0.41 0.85 -0.32"}], "agreement_between_methods": {"about": "Each is against HSE06. The overlap is 1 − Σ|s − s′|/Σ(|s| + |s′|) over all atoms, and is 1 where their spins are the same. The counts and the mean are over the shells above that have a principal value of 5 MHz or more in HSE06, and the mean is of the changes' sizes, in the principal value whose axis lies nearest to that of HSE06's largest. DD-PBE0 has nearly HSE06's share of exact exchange in this host, so their agreement is little test.", "DD-PBE0": {"overlap_of_the_atoms'_spins": 1.0, "shells_with_the_same_sign_of_a": "6 of 6", "same_strongest_shell": true, "mean_change_in_the_largest_principal_value_percent": 1}, "r²SCAN": {"overlap_of_the_atoms'_spins": 0.99, "shells_with_the_same_sign_of_a": "6 of 6", "same_strongest_shell": true, "mean_change_in_the_largest_principal_value_percent": 15}, "PBEsol": {"overlap_of_the_atoms'_spins": 0.95, "shells_with_the_same_sign_of_a": "6 of 6", "same_strongest_shell": true, "mean_change_in_the_largest_principal_value_percent": 9}}, "host_crystal": {"space_group": "Ia-3", "primitive_cell_Å": ["5.3045 5.3045 5.3045", "5.3045 -5.3045 -5.3045", "-5.3045 5.3045 -5.3045"], "supercell_matrix": [[-1, 1, 0], [0, -1, 1], [1, 2, 1]], "nearest_image_Å": 15}, "run_times": ["a rough start in PBEsol or PBEsol+U, an HSE06 relaxation, and the couplings in HSE06 and then in the three other methods, in VASP (160 atoms): 9,175 s on 32 vCPUs (AMD EPYC)."]}